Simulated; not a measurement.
{"formula": "C10H6O4N4", "space_group": "Fmmm", "property": "band gap", "method": {"name": "HSE06, without phonons or spin–orbit coupling, but for the values that name the coupling", "program": "dft", "known_error": ""}, "notes": ["HSE06's band edges were sought on its k-mesh, at points where the ground state's bands lie at or near their edges, and where its own levels pointed to a narrower gap. So a place that symmetry doesn't fix is usually taken from those bands, and is only rough.", "Coordinates of k are in the reciprocal axes of the conventional cell."], "values": {"band_gap_eV": 2.95, "gap_type": "indirect, but nearly direct", "valence_top_at": "Γ", "conduction_bottom_at": "near k = (0, 0.25, 0)", "least_direct_gap_eV": 2.96, "least_direct_gap_at": "Γ", "band_gap_with_spin_orbit_eV": 2.95}, "structure": {"cell": {"a": 5.846, "b": 8.907, "c": 17.129}, "sites": [["C", "8h", 0, 0.1576, 0], ["C", "16m", 0, 0.0791, 0.07], ["C", "16m", 0, 0.1616, 0.144], ["H", "8h", 0, 0.2792, 0], ["H", "16m", 0, 0.1256, 0.2648], ["O", "16m", 0, 0.1985, 0.3521], ["N", "16m", 0, 0.077, 0.2088]], "relaxed_in": "r²SCAN+rVV10", "starting_structure": "a measured one from the Crystallography Open Database"}, "ground_state": {"method": "r²SCAN+rVV10", "program": "dft", "energy_above_hull_meV_per_atom": 213, "band_gap_eV": 2.13, "magnetic_order": "none"}, "notes_on_the_results": {"notes": ["At their nearest, the two edges' k-points lie 0.18 Å⁻¹ apart.", "Spin–orbit coupling doesn't change the gap in r²SCAN on this structure, and so is taken not to change HSE06's.", "The remaining notes are on the crystal's structure and ground state.", "Its volume ends 6% smaller than in the measured structure from which it began. The calculation leaves out thermal and zero-point expansion."]}, "run_times": {"this_property": ["HSE06 single point with band energies (24 atoms, 63 k-points, bands at 9 k-points): 23 s on 16 vCPUs (AMD EPYC).", "r²SCAN single point (24 atoms, 48 k-points): 8 s on 4 vCPUs (AMD EPYC).", "r²SCAN single point (24 atoms, 189 k-points): 6 s on 16 vCPUs (AMD EPYC).", "r²SCAN single point with band energies (24 atoms, 48 k-points, bands at 55 k-points): 5 s on 16 vCPUs (AMD EPYC).", "r²SCAN single point with band energies (24 atoms, 48 k-points, bands at 18 k-points): 12 s on 4 vCPUs (AMD EPYC).", "r²SCAN+SOC single point with band energies (24 atoms, 48 k-points, with a search for the band edges over many further k-points): 11 s on 16 vCPUs (AMD EPYC).", "Together these used 13 vCPU-minutes.", "Of these, the runs added for a study of the band edges with spin–orbit coupling (methods run: r²SCAN, r²SCAN+SOC) used 7.2 vCPU-minutes.", "A calculation may also rest on runs that weren't added for it."]}}